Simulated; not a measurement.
{"formula": "NiCo3O8", "space_group": "R-3m", "property": "electronic permittivity and Born charges", "method": {"name": "HSE06 perturbation theory, with the ions held, on the structure from r²SCAN+U+rVV10 (U = 2.4 eV on Ni and 2.3 eV on Co), in its magnetic order and averaged over that order's domains", "program": "dft", "known_error": "In our tests of HSE06 on 15 magnetic insulators, beside four in which it gave no value or didn't finish, the electronic permittivity was typically 6% from the measured one, and no crystal's mean error was much over 10%, except in two compounds of Eu, whose values were 20 and 51% too high, but no tested crystal was made of layers or chains."}, "notes": ["The indices and the reflectance, at normal incidence, hold well below the gap and above the vibrations, and the polarisability is by Clausius and Mossotti's relation. A single permittivity is a mean over directions, and the single index and the reflectance follow from the mean electronic permittivity. The principal indices are listed lowest first, and the birefringence is their spread.", "Tensors have x along a and y in the plane of a and b, and a Born tensor is that of the atom at its site's listed position, with a row for each direction of the field. An element's sites are numbered in the structure's order.", "The structure's stability wasn't tested in HSE06.", "The remaining notes are on the crystal's structure and ground state.", "In our tests on oxides, the gap in r²SCAN with a U missed measured ones by 0.5 eV on average, and was about as often too wide as too narrow.", "r²SCAN+U+rVV10 can choose the wrong magnetic order, or give one to a crystal that really has none."], "caution": "Some of these results are doubtful; see the notes after them.", "structure": {"cell": {"a": 5.595, "c": 13.104}, "sites": [["Ni", "3a", 0, 0, 0], ["Co", "9e", 0.5, 0, 0], ["O", "6c", 0, 0, 0.2627], ["O", "18h", 0.1657, 0.8343, 0.0712]], "relaxed_in": "r²SCAN+U+rVV10 (U = 2.4 eV on Ni and 2.3 eV on Co)", "starting_structure": "a calculated one from the Materials Project"}, "values": {"electronic_permittivity": 8.31, "refractive_index": 2.88, "principal_refractive_indices": [1.808, 3.291, 3.291], "birefringence": 1.484, "reflectance_below_the_gap": 0.235, "electronic_polarisability_Å3_per_formula_unit": 20.0, "electronic_permittivity_tensor": [[10.8, 0, 0], [0, 10.8, 0], [0, 0, 3.27]], "born_charges_e": [{"site": "Ni", "mean": 3.43, "tensor": [[4.8, 0, 0], [0, 4.8, 0], [0, 0, 0.68]]}, {"site": "Co", "mean": 3.93, "tensor": [[5.27, 0, 0], [0, 5.36, 0.09], [0, 0, 1.14]]}, {"site": "O1", "mean": -1.92, "tensor": [[-2.59, 0, 0], [0, -2.59, 0], [0, 0, -0.58]]}, {"site": "O2", "mean": -1.9, "tensor": [[-2.58, -0.03, 0.03], [-0.03, -2.61, -0.02], [0.01, -0.01, -0.49]]}]}, "ground_state": {"method": "r²SCAN+U+rVV10", "program": "dft", "energy_above_hull_meV_per_atom": 189, "magnetic_order": "antiferromagnetic"}, "notes_on_the_results": {"notes": ["Where the gap without exact exchange is narrow or closed, as it is here, HSE06's electronic permittivity can be far off.", "The remaining notes are on the crystal's structure and ground state.", "In its magnetic order, a distortion strains the crystal by up to 0.4%, which is averaged out in the structure that is given."]}, "run_times": {"this_property": ["HSE06 single point (24 atoms, 24 k-points, spin-polarised): 8.1 min on 16 vCPUs (AMD EPYC).", "HSE06 DFPT permittivity and Born charges with their ground state (24 atoms, 24 k-points, further k-points of its own for the field's response, spin-polarised): 14 min on 32 vCPUs (Intel Xeon).", "Together these used 9.4 vCPU-hours."]}}